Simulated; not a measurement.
{"conductor": "Os (hcp)", "space_group": "P6_3/mmc (194)", "shape": "a free-standing wire along [2-1-10]", "atoms_in_the_bare_cut's_repeat": "Os10", "nominal_diameter_nm_at_r²SCAN's_lattice": 0.81, "series": ["The wires of Os (hcp) along [2-1-10]", "Conductors' bare wires of about 0.8 nm in diameter"], "about": "The ballistic conductance counts the channels that are open along the current, with the atoms at rest. It's the most that this perfect periodic structure could pass, with ideal contacts, and isn't a resistivity: a real line conducts far less once it's longer than a mean free path, and roughness can scatter its surface's states most.", "method": "Plane-wave PAW DFT in VASP, in r²SCAN, PBEsol, RPBE and PBEsol+SOC, at 450 eV, with the datasets Os, about 11 Å of vacuum and no dipole correction. The structure is r²SCAN's, and in PBEsol and RPBE it's scaled evenly to that method's own bulk volume, without being relaxed again. PBEsol+SOC adds spin–orbit coupling to PBEsol's converged potential, without further self-consistency. The self-consistent run, which gives the work function, has a Gaussian smearing of 0.06 eV, and k-points that span 60 Å or more. In its fixed potential we took the bands and their slopes at 89 k-points in r²SCAN, on a mesh that is 4 times as fine near the Fermi level. Our own script then continued each level linearly across its cell of that mesh, found the chemical potential at 300 K, and averaged the number of open channels over the electrons' energies. The bulk's values are calculated likewise, along the same direction. The nominal diameter and cross-section are those of a cylinder that holds the conductor's atoms at the bulk's mean volume for an atom. The excess energy is at 0 K, over as much of the bulk crystal as its atoms make. 1 fΩ m² is 10⁻¹⁵ Ω m², and one quantum is 77.5 µS.", "structure_found_by": "Of the round cuts of about this diameter through the crystal, we took the one that breaks the fewest bonds for its girth, by a count of bonds and not by DFT. It keeps r²SCAN's bulk lattice along its axis, in the shortest repeat. PBEsol relaxed all its atoms, both as cut and from a shaken start with no symmetry. The shaken one ended no lower, to within 5 meV, so r²SCAN then relaxed the other. Longer repeats and other packings weren't searched, so it needn't be the lowest form, and a real wire might reconstruct or break up. r²SCAN's relaxation has 0.1 eV of smearing, and k-points that span 40 Å or more. With those it also tried a start with parallel moments and one with mixed signs. The cell is 0.024 eV lower with moments, so it was relaxed again with them, and the other methods start from those. Each method's final run also started from larger moments, whose state is taken, with no further relaxation, if it's over 3 meV lower. r²SCAN was also searched again with its final run's settings, from parallel and mixed moments, and the lowest settled state is taken if it's over 3 meV lower, in that method alone and with no further relaxation. Another magnetic order may be lower still.", "tests": "Our sums gave free electrons' exact conductance within 1% in one, two and three dimensions, but they can miscount at a node or a small gap, usually upwards, unless the mesh there is very fine. Several metals' bulk conductances are within about 1% of those that a second code, our DFT code, gave by another method, and CoSi's and CuAl2's within 3%. A finer mesh moved most tested bulks' by at most about 1%. In six wires, of Cu, Ru, Mo, NiAl, CoSi and NbAs, a cutoff of 600 eV, 5 Å more vacuum or denser k-points in the self-consistent run moved r²SCAN's conductance by at most 1.3%, its excess energy by 0.2% and its work function by 0.09 eV (2%). Two other settings matter more. ", "lab_check": "The conductance hasn't been checked against measurements. The work functions missed our check, on 24 clean faces of ten elements, in films of 1.5 nm or more, against Derry, Kern and Worth's recommended values (as arXiv:1902.07811 quotes them). On average r²SCAN's were 0.28 eV (5.9%) off, PBEsol's 0.20 eV (4.2%) and RPBE's 0.41 eV (8.7%), mostly too low, where our mark was 5%. Their changes between faces were 38 to 43% off, against a mark of 35%, though about 89% had the right sign.", "doubts": ["Some of these results are doubtful; see the notes after them."], "results": {"r²SCAN": {"ballistic_conductance_along": {"[2-1-10]": {"in_quanta_of_2e2_over_h": 8.9, "per_area_of_the_cross_section_per_fOhm_m2": 1.35, "the_bulk's_per_fOhm_m2": 1.17, "over_the_bulk's": 1.15, "quanta_with_the_chemical_potential_shifted_by_eV": {"-0.2": 8.82, "-0.1": 9.17, "+0.1": 11.0, "+0.2": 10.1}, "percent_in_the_up_spin": 52, "conductivity_over_the_bulk's_if_all_states_had_one_lifetime": 0.703}}, "density_of_states_at_the_chemical_potential_per_eV_and_atom_of_the_conductor": 0.996, "the_bulk's_density_of_states": 0.577, "work_function_eV": 5.03, "excess_energy_eV_per_atom": 1.707, "excess_energy_per_nominal_surface_J_m2": 3.93, "moments_in_the_atoms'_spheres_muB": {"least": -0.05, "most": 0.43, "sum": 0.96}}, "PBEsol": {"lengths_scaled_by": 0.9967, "ballistic_conductance_along": {"[2-1-10]": {"in_quanta_of_2e2_over_h": 10.4, "per_area_of_the_cross_section_per_fOhm_m2": 1.58, "the_bulk's_per_fOhm_m2": 1.19, "over_the_bulk's": 1.33, "quanta_with_the_chemical_potential_shifted_by_eV": {"-0.2": 8.78, "-0.1": 9.15, "+0.1": 11.0, "+0.2": 11.5}, "conductivity_over_the_bulk's_if_all_states_had_one_lifetime": 0.661}}, "density_of_states_at_the_chemical_potential_per_eV_and_atom_of_the_conductor": 1.63, "the_bulk's_density_of_states": 0.59, "work_function_eV": 5.1, "excess_energy_eV_per_atom": 1.779, "excess_energy_per_nominal_surface_J_m2": 4.13, "moments_in_the_atoms'_spheres_muB": "none"}, "RPBE": {"lengths_scaled_by": 1.0085, "ballistic_conductance_along": {"[2-1-10]": {"in_quanta_of_2e2_over_h": 10.4, "per_area_of_the_cross_section_per_fOhm_m2": 1.54, "the_bulk's_per_fOhm_m2": 1.17, "over_the_bulk's": 1.32, "quanta_with_the_chemical_potential_shifted_by_eV": {"-0.2": 8.44, "-0.1": 8.9, "+0.1": 11.0, "+0.2": 11.4}, "conductivity_over_the_bulk's_if_all_states_had_one_lifetime": 0.64}}, "density_of_states_at_the_chemical_potential_per_eV_and_atom_of_the_conductor": 1.74, "the_bulk's_density_of_states": 0.629, "work_function_eV": 4.86, "excess_energy_eV_per_atom": 1.504, "excess_energy_per_nominal_surface_J_m2": 3.41, "moments_in_the_atoms'_spheres_muB": "none"}, "PBEsol+SOC": {"lengths_scaled_by": 0.9967, "ballistic_conductance_along": {"[2-1-10]": {"in_quanta_of_2e2_over_h": 8.46, "per_area_of_the_cross_section_per_fOhm_m2": 1.29, "the_bulk's_per_fOhm_m2": 1.13, "over_the_bulk's": 1.14, "quanta_with_the_chemical_potential_shifted_by_eV": {"-0.2": 8.61, "-0.1": 9.13, "+0.1": 8.76, "+0.2": 8.88}, "conductivity_over_the_bulk's_if_all_states_had_one_lifetime": 0.608}}, "density_of_states_at_the_chemical_potential_per_eV_and_atom_of_the_conductor": 1.32, "the_bulk's_density_of_states": 0.603}}, "agreement_on_the_conductance_per_area": {"[2-1-10]": {"range_across_methods_as_percent_of_their_mean": 21, "it_is": "above the bulk's in every method"}}, "inside_the_wire": {"about": "In r²SCAN. The shares of the conductance along [2-1-10] weigh each state by its projections on the atoms' spheres, which favour d orbitals.", "a_bond_joins_atoms_of_the_ideal_cut_within_A": 3.21, "percent_of_the_bulk's_bonds_lost": 30, "mean_change_in_a_bond's_length_percent": -2.5, "widest_distance_across_between_nuclei_A": 7.2, "percent_of_atoms_that_lost_a_bond": 80, "percent_of_the_conductance_on_those": 89}, "structure_in_r²SCAN": {"repeat_A": [[2.7405, 0.0, 0.0]], "currents'_directions": {"[2-1-10]": [1.0, 0.0, 0.0]}, "atoms_A": [["Os", 1.37, 4.253, 9.129], ["Os", 0.0, 5.047, 6.979], ["Os", 1.37, 2.755, 7.036], ["Os", 0.0, 6.545, 9.072], ["Os", 0.0, 1.959, 9.106], ["Os", 1.37, 7.341, 7.002], ["Os", 1.37, 4.31, 4.92], ["Os", 0.0, 4.99, 11.188], ["Os", 1.37, 2.79, 11.152], ["Os", 0.0, 6.51, 4.956]], "their_moments_muB": [0.0, 0.0, 0.15, 0.15, 0.04, 0.04, 0.44, 0.44, -0.01, -0.01]}, "notes_on_the_results": {"doubts": ["It has moments in r²SCAN, unlike the bulk in these runs. r²SCAN tends to overestimate a metal's moments, so they may be too large or spurious.", "The methods differ by over half on the largest moment, which is part of their spread.", "Its moments gain only 24 meV, on few k-points, and weren't checked on denser ones, which removed some such gains in other wires."]}, "run_times": ["r²SCAN relaxation of a bulk crystal, in VASP, 2 runs (2 atoms): 18 to 80 s each on 16 vCPUs (AMD EPYC, Intel Xeon).", "r²SCAN bands of a bulk crystal, in VASP (2 atoms): 145 s on 16 vCPUs (AMD EPYC).", "PBEsol relaxation of a bulk crystal, in VASP, 2 runs (2 atoms): 9 to 31 s each on 16 vCPUs (AMD EPYC, Intel Xeon).", "PBEsol bands of a bulk crystal, in VASP (2 atoms): 44 s on 16 vCPUs (Intel Xeon).", "RPBE relaxation of a bulk crystal, in VASP, 2 runs (2 atoms): 13 to 30 s each on 16 vCPUs (AMD EPYC, Intel Xeon).", "RPBE bands of a bulk crystal, in VASP (2 atoms): 77 s on 16 vCPUs (AMD EPYC).", "PBEsol bands with spin–orbit coupling of a bulk crystal, in VASP (2 atoms): 180 s on 16 vCPUs (Intel Xeon).", "PBEsol relaxation of a wire, in VASP, 2 runs (10 atoms): 122 to 171 s each on 16 vCPUs (AMD EPYC).", "r²SCAN relaxation of a wire, in VASP, 2 runs (10 atoms): 101 to 438 s each on 16 vCPUs (Intel Xeon).", "r²SCAN single point of a wire, in VASP, 5 runs (10 atoms): 226 to 1,816 s each on 16 vCPUs (AMD EPYC, Intel Xeon).", "r²SCAN bands of a wire, in VASP (10 atoms): 1,726 s on 16 vCPUs (AMD EPYC).", "r²SCAN single point of a bulk crystal, in VASP (2 atoms): 87 s on 16 vCPUs (AMD EPYC).", "PBEsol bands of a wire, in VASP (10 atoms): 902 s on 16 vCPUs (AMD EPYC).", "PBEsol single point of a wire, in VASP (10 atoms): 138 s on 16 vCPUs (AMD EPYC).", "PBEsol single point of a bulk crystal, in VASP (2 atoms): 45 s on 16 vCPUs (Intel Xeon).", "RPBE bands of a wire, in VASP (10 atoms): 975 s on 16 vCPUs (AMD EPYC).", "RPBE single point of a wire, in VASP (10 atoms): 185 s on 16 vCPUs (Intel Xeon).", "RPBE single point of a bulk crystal, in VASP (2 atoms): 38 s on 16 vCPUs (AMD EPYC).", "PBEsol bands with spin–orbit coupling of a wire, in VASP (10 atoms): 1,965 s on 16 vCPUs (AMD EPYC)."]}